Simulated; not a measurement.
{"material": "amorphous LuTaO₄ on GaN", "family": "amorphous insulators on GaN and silicon carbide", "design": {"channel": "GaN", "host": "Lu", "guest": "Ta", "share": 0.5, "nitrogen": 0}, "what": "one periodic stack of amorphous LuTaO₄ and GaN(0001), with two interfaces", "formula": "Ga120Lu17Ta17H18N120O77", "method": "Quenched from the melt with the learned potential PET-MAD, and partly relaxed in r²SCAN with the channel's inner planes held. The barriers use this stack's line-up, HSE06 edges for the channel, and dielectric-dependent PBE0 edges for the vibrating glass. The channel is two mirrored halves, whose backs are capped with hydrogen and face each other across a gap.", "check_against_measurements": {"summary": "Barriers for holes were compared with 18 photoemission values from three groups, mostly of simple oxides on GaN. A change of insulator within one group's values was 0.63 eV off, against 1.03 eV for predicting no change, but among the metal oxides alone it was hardly better than predicting no change. Barriers for electrons failed the same check (1.6 eV off, no better than no change), and oxynitrides, the interface's own dipole and the other properties are unchecked.", "properties": {"barrier for holes": {"bar": "missed, with an error in a change of 0.63 eV, where 0.5 was allowed and predicting no change gives 1.03", "least_change_taken_as_resolved": "0.65 eV"}}, "failed": {"barrier for electrons": "an error in a change of 1.63 eV, against a bar of 0.50 and 1.60 for predicting no change"}}, "known_limit": "Against 12 measured cases on GaN and SiC, ten of this method's conduction edges were within about 0.8 eV, as often high as low. MgO's was about 3 eV too low, and that of an oxide of Al and Ti 1.5 eV too high. So a change in the barrier for electrons between insulators was no better than predicting none.", "caveats": ["By our own rule, a cell is partly crystallised if its cations' strongest Bragg peak is over half a perfect crystal's. Glassy ones have 0.15 to 0.4 of it, and some lie between.", "The hybrid's gaps of these glasses can miss those of real films by about 2 eV either way. Silica's is 9.9 eV against a measured 8.9 (Afanas'ev and Stesmans, 2000), and MgO's barriers on GaN are 2.3 eV for holes and 0.1 for electrons, against a measured 1.2 and 2.8 (Supardan and colleagues, 2019)."], "against_photoemission": "This very pair wasn't compared. In the check's Ta₂O₅ on GaN, the insulator's conduction edge over the channel's valence edge is 0.78 eV above one group's measured value, and the barrier for holes is 0.44 eV above one group's measured value. This design may miss by another amount.", "quench_ps": 14.4, "partly_crystallised": false, "strongest_bragg_peak_of_the_cations": 0.307, "barriers_ev": {"electrons": 1.744, "holes": 1.072}, "r2scan_gap_at_one_k_point_ev": 2.331, "largest_force_left_ev_angstrom": 0.318, "structure_from_learned_potential": {"lattice_angstrom": [[9.567, 5.524, 0.0], [-9.567, 5.524, 0.0], [0.0, 0.0, 45.281]], "sites_fractional": [["Ga", 0.9996, 0.5018, 0.6191], ["Ga", 0.1652, 0.8327, 0.6214], ["Ga", 0.9988, 0.0023, 0.6194], ["Ga", 0.1637, 0.3337, 0.6164], ["Ga", 0.3265, 0.6628, 0.62], ["Ga", 0.3264, 0.163, 0.6224], ["Ga", 0.5001, 0.5013, 0.6205], ["Ga", 0.663, 0.8319, 0.6186], ["Ga", 0.4974, 0.0011, 0.6179], ["Ga", 0.6615, 0.3288, 0.6184], ["Ga", 0.8291, 0.6666, 0.6176], ["Ga", 0.8297, 0.1683, 0.6195], ["N", 0.1648, 0.6675, 0.6052], ["N", 0.3296, 0.999, 0.6057], ["N", 0.1641, 0.1664, 0.6048], ["N", 0.3334, 0.5009, 0.6056], ["N", 0.4943, 0.8303, 0.6059], ["N", 0.4946, 0.3314, 0.6068], ["N", 0.6632, 0.6662, 0.6043], ["N", 0.83, 0.0003, 0.6059], ["N", 0.6651, 0.1654, 0.6043], ["N", 0.8301, 0.4988, 0.6055], ["N", 0.9987, 0.8347, 0.6066], ["N", 0.9955, 0.3342, 0.6048], ["Ga", 0.1667, 0.6673, 0.5623], ["Ga", 0.3324, 0.0, 0.5627], ["Ga", 0.167, 0.1662, 0.5621], ["Ga", 0.3341, 0.5009, 0.5622], ["Ga", 0.4989, 0.8326, 0.5624], ["Ga", 0.4984, 0.3327, 0.563], ["Ga", 0.6658, 0.6663, 0.5617], ["Ga", 0.8331, 0.0002, 0.5624], ["Ga", 0.6668, 0.1665, 0.5616], ["Ga", 0.833, 0.4996, 0.5622], ["Ga", 0.0007, 0.834, 0.5626], ["Ga", 0.9989, 0.3335, 0.5618], ["N", 0.0, 0.5, 0.5481], ["N", 0.1667, 0.8333, 0.5481], ["N", 0.0, 0.0, 0.5481], ["N", 0.1667, 0.3333, 0.5481], ["N", 0.3333, 0.6667, 0.5481], ["N", 0.3333, 0.1667, 0.5481], ["N", 0.5, 0.5, 0.5481], ["N", 0.6667, 0.8333, 0.5481], ["N", 0.5, 0.0, 0.5481], ["N", 0.6667, 0.3333, 0.5481], ["N", 0.8333, 0.6667, 0.5481], ["N", 0.8333, 0.1667, 0.5481], ["Ga", 0.0, 0.5, 0.5049], ["Ga", 0.1667, 0.8333, 0.5049], ["Ga", 0.0, 0.0, 0.5049], ["Ga", 0.1667, 0.3333, 0.5049], ["Ga", 0.3333, 0.6667, 0.5049], ["Ga", 0.3333, 0.1667, 0.5049], ["Ga", 0.5, 0.5, 0.5049], ["Ga", 0.6667, 0.8333, 0.5049], ["Ga", 0.5, 0.0, 0.5049], ["Ga", 0.6667, 0.3333, 0.5049], ["Ga", 0.8333, 0.6667, 0.5049], ["Ga", 0.8333, 0.1667, 0.5049], ["N", 0.1667, 0.6667, 0.4908], ["N", 0.3333, 1.0, 0.4908], ["N", 0.1667, 0.1667, 0.4908], ["N", 0.3333, 0.5, 0.4908], ["N", 0.5, 0.8333, 0.4908], ["N", 0.5, 0.3333, 0.4908], ["N", 0.6667, 0.6667, 0.4908], ["N", 0.8333, 1.0, 0.4908], ["N", 0.6667, 0.1667, 0.4908], ["N", 0.8333, 0.5, 0.4908], ["N", 0.0, 0.8333, 0.4908], ["N", 1.0, 0.3333, 0.4908], ["Ga", 0.1667, 0.6667, 0.4476], ["Ga", 0.3333, 1.0, 0.4476], ["Ga", 0.1667, 0.1667, 0.4476], ["Ga", 0.3333, 0.5, 0.4476], ["Ga", 0.5, 0.8333, 0.4476], ["Ga", 0.5, 0.3333, 0.4476], ["Ga", 0.6667, 0.6667, 0.4476], ["Ga", 0.8333, 1.0, 0.4476], ["Ga", 0.6667, 0.1667, 0.4476], ["Ga", 0.8333, 0.5, 0.4476], ["Ga", 0.0, 0.8333, 0.4476], ["Ga", 1.0, 0.3333, 0.4476], ["N", 0.0, 0.5, 0.4334], ["N", 0.1667, 0.8333, 0.4334], ["N", 0.0, 0.0, 0.4334], ["N", 0.1667, 0.3333, 0.4334], ["N", 0.3333, 0.6667, 0.4334], ["N", 0.3333, 0.1667, 0.4334], ["N", 0.5, 0.5, 0.4334], ["N", 0.6667, 0.8333, 0.4334], ["N", 0.5, 0.0, 0.4334], ["N", 0.6667, 0.3333, 0.4334], ["N", 0.8333, 0.6667, 0.4334], ["N", 0.8333, 0.1667, 0.4334], ["Ga", 0.0, 0.5, 0.3902], ["Ga", 0.1667, 0.8333, 0.3902], ["Ga", 0.0, 0.0, 0.3902], ["Ga", 0.1667, 0.3333, 0.3902], ["Ga", 0.3333, 0.6667, 0.3902], ["Ga", 0.3333, 0.1667, 0.3902], ["Ga", 0.5, 0.5, 0.3902], ["Ga", 0.6667, 0.8333, 0.3902], ["Ga", 0.5, 0.0, 0.3902], ["Ga", 0.6667, 0.3333, 0.3902], ["Ga", 0.8333, 0.6667, 0.3902], ["Ga", 0.8333, 0.1667, 0.3902], ["N", 0.1667, 0.6667, 0.3761], ["N", 0.3333, 1.0, 0.3761], ["N", 0.1667, 0.1667, 0.3761], ["N", 0.3333, 0.5, 0.3761], ["N", 0.5, 0.8333, 0.3761], ["N", 0.5, 0.3333, 0.3761], ["N", 0.6667, 0.6667, 0.3761], ["N", 0.8333, 1.0, 0.3761], ["N", 0.6667, 0.1667, 0.3761], ["N", 0.8333, 0.5, 0.3761], ["N", 0.0, 0.8333, 0.3761], ["N", 1.0, 0.3333, 0.3761], ["H", 0.3333, 1.0, 0.3535], ["H", 0.1667, 0.1667, 0.3535], ["H", 0.3333, 0.5, 0.3535], ["H", 0.5, 0.8333, 0.3535], ["H", 0.6667, 0.6667, 0.3535], ["H", 0.6667, 0.1667, 0.3535], ["H", 0.8333, 0.5, 0.3535], ["H", 0.0, 0.8333, 0.3535], ["H", 1.0, 0.3333, 0.3535], ["Ga", 0.002, 0.5054, 0.0017], ["Ga", 0.1711, 0.843, 0.9987], ["Ga", 0.0012, 0.0047, 0.9998], ["Ga", 0.1629, 0.3392, 0.0004], ["Ga", 0.3344, 0.6729, 0.9981], ["Ga", 0.3365, 0.1718, 0.0003], ["Ga", 0.4993, 0.5053, 0.0001], ["Ga", 0.6679, 0.8421, 0.0016], ["Ga", 0.498, 0.0027, 0.9969], ["Ga", 0.6672, 0.3374, 0.0002], ["Ga", 0.836, 0.6727, 0.0014], ["Ga", 0.8332, 0.1727, 0.0004], ["N", 0.1689, 0.6739, 0.0138], ["N", 0.3365, 0.0062, 0.0141], ["N", 0.1678, 0.1715, 0.0133], ["N", 0.3331, 0.5054, 0.0132], ["N", 0.4991, 0.8385, 0.0138], ["N", 0.5012, 0.3394, 0.0142], ["N", 0.6671, 0.6732, 0.014], ["N", 0.8372, 0.0076, 0.0145], ["N", 0.6645, 0.1687, 0.0129], ["N", 0.8341, 0.5042, 0.0145], ["N", 0.0024, 0.8396, 0.0136], ["N", 0.9969, 0.3367, 0.0153], ["Ga", 0.1678, 0.6682, 0.0569], ["Ga", 0.3342, 0.0005, 0.057], ["Ga", 0.1671, 0.1672, 0.057], ["Ga", 0.3335, 0.5012, 0.0569], ["Ga", 0.4992, 0.8342, 0.0569], ["Ga", 0.5001, 0.334, 0.0573], ["Ga", 0.6665, 0.6674, 0.0574], ["Ga", 0.8344, 0.0013, 0.0575], ["Ga", 0.6657, 0.1662, 0.0567], ["Ga", 0.8335, 0.5002, 0.0576], ["Ga", 0.0012, 0.8345, 0.0571], ["Ga", 0.9995, 0.3335, 0.0579], ["N", 0.0, 0.5, 0.0715], ["N", 0.1667, 0.8333, 0.0715], ["N", 0.0, 0.0, 0.0715], ["N", 0.1667, 0.3333, 0.0715], ["N", 0.3333, 0.6667, 0.0715], ["N", 0.3333, 0.1667, 0.0715], ["N", 0.5, 0.5, 0.0715], ["N", 0.6667, 0.8333, 0.0715], ["N", 0.5, 0.0, 0.0715], ["N", 0.6667, 0.3333, 0.0715], ["N", 0.8333, 0.6667, 0.0715], ["N", 0.8333, 0.1667, 0.0715], ["Ga", 0.0, 0.5, 0.1147], ["Ga", 0.1667, 0.8333, 0.1147], ["Ga", 0.0, 0.0, 0.1147], ["Ga", 0.1667, 0.3333, 0.1147], ["Ga", 0.3333, 0.6667, 0.1147], ["Ga", 0.3333, 0.1667, 0.1147], ["Ga", 0.5, 0.5, 0.1147], ["Ga", 0.6667, 0.8333, 0.1147], ["Ga", 0.5, 0.0, 0.1147], ["Ga", 0.6667, 0.3333, 0.1147], ["Ga", 0.8333, 0.6667, 0.1147], ["Ga", 0.8333, 0.1667, 0.1147], ["N", 0.1667, 0.6667, 0.1288], ["N", 0.3333, 1.0, 0.1288], ["N", 0.1667, 0.1667, 0.1288], ["N", 0.3333, 0.5, 0.1288], ["N", 0.5, 0.8333, 0.1288], ["N", 0.5, 0.3333, 0.1288], ["N", 0.6667, 0.6667, 0.1288], ["N", 0.8333, 1.0, 0.1288], ["N", 0.6667, 0.1667, 0.1288], ["N", 0.8333, 0.5, 0.1288], ["N", 0.0, 0.8333, 0.1288], ["N", 1.0, 0.3333, 0.1288], ["Ga", 0.1667, 0.6667, 0.1721], ["Ga", 0.3333, 1.0, 0.1721], ["Ga", 0.1667, 0.1667, 0.1721], ["Ga", 0.3333, 0.5, 0.1721], ["Ga", 0.5, 0.8333, 0.1721], ["Ga", 0.5, 0.3333, 0.1721], ["Ga", 0.6667, 0.6667, 0.1721], ["Ga", 0.8333, 1.0, 0.1721], ["Ga", 0.6667, 0.1667, 0.1721], ["Ga", 0.8333, 0.5, 0.1721], ["Ga", 0.0, 0.8333, 0.1721], ["Ga", 1.0, 0.3333, 0.1721], ["N", 0.0, 0.5, 0.1862], ["N", 0.1667, 0.8333, 0.1862], ["N", 0.0, 0.0, 0.1862], ["N", 0.1667, 0.3333, 0.1862], ["N", 0.3333, 0.6667, 0.1862], ["N", 0.3333, 0.1667, 0.1862], ["N", 0.5, 0.5, 0.1862], ["N", 0.6667, 0.8333, 0.1862], ["N", 0.5, 0.0, 0.1862], ["N", 0.6667, 0.3333, 0.1862], ["N", 0.8333, 0.6667, 0.1862], ["N", 0.8333, 0.1667, 0.1862], ["Ga", 0.0, 0.5, 0.2294], ["Ga", 0.1667, 0.8333, 0.2294], ["Ga", 0.0, 0.0, 0.2294], ["Ga", 0.1667, 0.3333, 0.2294], ["Ga", 0.3333, 0.6667, 0.2294], ["Ga", 0.3333, 0.1667, 0.2294], ["Ga", 0.5, 0.5, 0.2294], ["Ga", 0.6667, 0.8333, 0.2294], ["Ga", 0.5, 0.0, 0.2294], ["Ga", 0.6667, 0.3333, 0.2294], ["Ga", 0.8333, 0.6667, 0.2294], ["Ga", 0.8333, 0.1667, 0.2294], ["N", 0.1667, 0.6667, 0.2436], ["N", 0.3333, 1.0, 0.2436], ["N", 0.1667, 0.1667, 0.2436], ["N", 0.3333, 0.5, 0.2436], ["N", 0.5, 0.8333, 0.2436], ["N", 0.5, 0.3333, 0.2436], ["N", 0.6667, 0.6667, 0.2436], ["N", 0.8333, 1.0, 0.2436], ["N", 0.6667, 0.1667, 0.2436], ["N", 0.8333, 0.5, 0.2436], ["N", 0.0, 0.8333, 0.2436], ["N", 1.0, 0.3333, 0.2436], ["H", 0.3333, 1.0, 0.2661], ["H", 0.1667, 0.1667, 0.2661], ["H", 0.3333, 0.5, 0.2661], ["H", 0.5, 0.8333, 0.2661], ["H", 0.6667, 0.6667, 0.2661], ["H", 0.6667, 0.1667, 0.2661], ["H", 0.8333, 0.5, 0.2661], ["H", 0.0, 0.8333, 0.2661], ["H", 1.0, 0.3333, 0.2661], ["Lu", 0.3909, 0.0878, 0.8191], ["O", 0.9941, 0.0277, 0.6605], ["O", 0.5638, 0.0783, 0.7983], ["O", 0.5084, 0.5221, 0.6615], ["O", 0.1871, 0.923, 0.7944], ["Lu", 0.5357, 0.3179, 0.7383], ["Ta", 0.2473, 0.8156, 0.8666], ["O", 0.8237, 0.6616, 0.9603], ["O", 0.8383, 0.1787, 0.9577], ["O", 0.0788, 0.7151, 0.8939], ["O", 0.3447, 0.8667, 0.9069], ["O", 0.019, 0.5033, 0.961], ["Ta", 0.3139, 0.5138, 0.8792], ["O", 0.3024, 0.8176, 0.7066], ["O", 0.303, 0.7764, 0.781], ["O", 0.955, 0.6564, 0.7761], ["Ta", 0.0206, 0.3778, 0.8283], ["O", 0.4716, 0.1403, 0.7068], ["O", 0.9348, 0.9232, 0.7836], ["O", 0.3483, 0.169, 0.7617], ["O", 0.6474, 0.8102, 0.6593], ["O", 0.4582, 0.6461, 0.7887], ["O", 0.1655, 0.8168, 0.6618], ["O", 0.3394, 0.1735, 0.9591], ["O", 0.5518, 0.4707, 0.7759], ["Lu", 0.4847, 0.832, 0.6847], ["O", 0.0083, 0.5265, 0.6599], ["O", 0.8728, 0.401, 0.9121], ["O", 0.6819, 0.8882, 0.9616], ["O", 0.0953, 0.7215, 0.8371], ["O", 0.8195, 0.8394, 0.7053], ["Lu", 0.8884, 0.5537, 0.8776], ["Ta", 0.6744, 0.5135, 0.9421], ["Ta", 0.6341, 0.1613, 0.6892], ["O", 0.1053, 0.9529, 0.7347], ["Lu", 0.1966, 0.2165, 0.9334], ["O", 0.9276, 0.3019, 0.7625], ["Ta", 0.9915, 0.3591, 0.9319], ["O", 0.7307, 0.0086, 0.7799], ["O", 0.988, 0.0097, 0.9573], ["Lu", 0.3676, 0.3928, 0.8112], ["O", 0.2921, 0.1321, 0.6611], ["Lu", 0.249, 0.9907, 0.6943], ["O", 0.8127, 0.3461, 0.817], ["O", 0.5142, 0.6812, 0.7107], ["Lu", 0.1725, 0.1239, 0.8644], ["O", 0.185, 0.86, 0.9585], ["O", 0.4908, 0.17, 0.907], ["Lu", 0.8998, 0.7472, 0.7411], ["Lu", 0.8244, 0.4931, 0.6846], ["Lu", 0.3256, 0.4659, 0.6894], ["O", 0.9676, 0.0035, 0.8468], ["Lu", 0.5089, 0.8285, 0.9298], ["O", 0.6831, 0.3166, 0.7688], ["Ta", 0.7526, 0.2101, 0.7867], ["O", 0.7086, 0.562, 0.9018], ["O", 0.084, 0.1779, 0.7664], ["O", 0.7704, 0.601, 0.8445], ["O", 0.2717, 0.6481, 0.8638], ["Lu", 0.6532, 0.681, 0.8674], ["O", 0.5059, 0.3129, 0.8239], ["Ta", 0.8446, 0.0226, 0.9373], ["O", 0.4857, 0.0007, 0.9559], ["Ta", 0.8585, 0.981, 0.8145], ["O", 0.9196, 0.1489, 0.7171], ["Ta", 0.1496, 0.6533, 0.6901], ["O", 0.2592, 0.9935, 0.8577], ["O", 0.7463, 0.3157, 0.7126], ["O", 0.4416, 0.434, 0.7239], ["O", 0.0954, 0.5236, 0.8014], ["O", 0.8449, 0.182, 0.6615], ["Ta", 0.5061, 0.5907, 0.754], ["O", 0.1574, 0.4818, 0.9108], ["O", 0.982, 0.4393, 0.861], ["O", 0.6359, 0.0081, 0.7109], ["O", 0.0027, 0.6575, 0.7104], ["O", 0.4721, 0.6476, 0.9003], ["O", 0.5193, 0.5124, 0.9584], ["O", 0.4014, 0.8932, 0.8387], ["O", 0.1834, 0.3717, 0.8398], ["O", 0.4542, 0.5328, 0.8495], ["Ta", 0.1267, 0.7153, 0.7962], ["O", 0.3099, 0.6502, 0.662], ["Lu", 0.1644, 0.6903, 0.9352], ["O", 0.2678, 0.445, 0.7608], ["O", 0.9828, 0.183, 0.9136], ["Ta", 0.6785, 0.6812, 0.6852], ["O", 0.1497, 0.3362, 0.6572], ["O", 0.2304, 0.164, 0.8147], ["O", 0.2693, 0.3234, 0.8915], ["O", 0.7333, 0.9132, 0.9062], ["O", 0.7966, 0.6498, 0.6583], ["Lu", 0.5023, 0.8512, 0.8039], ["Ta", 0.1621, 0.0559, 0.7722], ["O", 0.6725, 0.3099, 0.6587], ["Ta", 0.3599, 0.0475, 0.93], ["O", 0.5228, 0.0123, 0.6584], ["Lu", 0.7029, 0.4615, 0.8078], ["O", 0.2016, 0.052, 0.9094], ["O", 0.6865, 0.8427, 0.8301], ["O", 0.3433, 0.6933, 0.9575], ["O", 0.1354, 0.3324, 0.9607], ["O", 0.1516, 0.5009, 0.7115], ["O", 0.6932, 0.7405, 0.7548], ["Lu", 0.7688, 0.9588, 0.7369], ["O", 0.8978, 0.1767, 0.8171], ["Ta", 0.0956, 0.3259, 0.7439], ["Ta", 0.005, 0.18, 0.6794], ["O", 0.7155, 0.5658, 0.7132], ["O", 0.6713, 0.3604, 0.9594], ["O", 0.166, 0.2686, 0.7086]]}, "structure_after_r2scan": {"lattice_angstrom": [[9.567, 5.524, 0.0], [-9.567, 5.524, 0.0], [0.0, 0.0, 45.281]], "sites_fractional": [["Ga", 0.0018, 0.4993, 0.6196], ["Ga", 0.1679, 0.8302, 0.6221], ["Ga", 0.0014, 0.0017, 0.6191], ["Ga", 0.1683, 0.3342, 0.6161], ["Ga", 0.3301, 0.6613, 0.6211], ["Ga", 0.3288, 0.1609, 0.623], ["Ga", 0.5037, 0.5005, 0.6214], ["Ga", 0.6648, 0.8316, 0.6181], ["Ga", 0.4998, 0.9993, 0.6191], ["Ga", 0.6638, 0.3265, 0.6188], ["Ga", 0.8329, 0.6661, 0.6171], ["Ga", 0.8321, 0.1667, 0.619], ["N", 0.1675, 0.665, 0.6058], ["N", 0.3321, 0.9969, 0.6063], ["N", 0.1676, 0.1661, 0.6048], ["N", 0.3378, 0.5013, 0.6057], ["N", 0.4957, 0.8291, 0.606], ["N", 0.4974, 0.3302, 0.6071], ["N", 0.6661, 0.6656, 0.6045], ["N", 0.8323, 0.999, 0.6054], ["N", 0.6663, 0.163, 0.6044], ["N", 0.8328, 0.4971, 0.6057], ["N", 0.0027, 0.8344, 0.6065], ["N", 0.9989, 0.3333, 0.6047], ["Ga", 0.1673, 0.6671, 0.5628], ["Ga", 0.3328, 0.9998, 0.5632], ["Ga", 0.1676, 0.1663, 0.5622], ["Ga", 0.335, 0.5014, 0.5624], ["Ga", 0.4987, 0.8326, 0.5626], ["Ga", 0.4987, 0.3325, 0.5634], ["Ga", 0.6658, 0.666, 0.5619], ["Ga", 0.8334, 0.0001, 0.5623], ["Ga", 0.6666, 0.166, 0.5618], ["Ga", 0.8334, 0.4991, 0.5623], ["Ga", 0.0015, 0.8341, 0.5627], ["Ga", 0.9994, 0.3336, 0.5619], ["N", 0.0, 0.5, 0.5481], ["N", 0.1667, 0.8333, 0.5481], ["N", 0.0, 0.0, 0.5481], ["N", 0.1667, 0.3333, 0.5481], ["N", 0.3333, 0.6667, 0.5481], ["N", 0.3333, 0.1667, 0.5481], ["N", 0.5, 0.5, 0.5481], ["N", 0.6667, 0.8333, 0.5481], ["N", 0.5, 0.0, 0.5481], ["N", 0.6667, 0.3333, 0.5481], ["N", 0.8333, 0.6667, 0.5481], ["N", 0.8333, 0.1667, 0.5481], ["Ga", 0.0, 0.5, 0.5049], ["Ga", 0.1667, 0.8333, 0.5049], ["Ga", 0.0, 0.0, 0.5049], ["Ga", 0.1667, 0.3333, 0.5049], ["Ga", 0.3333, 0.6667, 0.5049], ["Ga", 0.3333, 0.1667, 0.5049], ["Ga", 0.5, 0.5, 0.5049], ["Ga", 0.6667, 0.8333, 0.5049], ["Ga", 0.5, 0.0, 0.5049], ["Ga", 0.6667, 0.3333, 0.5049], ["Ga", 0.8333, 0.6667, 0.5049], ["Ga", 0.8333, 0.1667, 0.5049], ["N", 0.1667, 0.6667, 0.4908], ["N", 0.3333, 1.0, 0.4908], ["N", 0.1667, 0.1667, 0.4908], ["N", 0.3333, 0.5, 0.4908], ["N", 0.5, 0.8333, 0.4908], ["N", 0.5, 0.3333, 0.4908], ["N", 0.6667, 0.6667, 0.4908], ["N", 0.8333, 1.0, 0.4908], ["N", 0.6667, 0.1667, 0.4908], ["N", 0.8333, 0.5, 0.4908], ["N", 0.0, 0.8333, 0.4908], ["N", 1.0, 0.3333, 0.4908], ["Ga", 0.1667, 0.6667, 0.4476], ["Ga", 0.3333, 1.0, 0.4476], ["Ga", 0.1667, 0.1667, 0.4476], ["Ga", 0.3333, 0.5, 0.4476], ["Ga", 0.5, 0.8333, 0.4476], ["Ga", 0.5, 0.3333, 0.4476], ["Ga", 0.6667, 0.6667, 0.4476], ["Ga", 0.8333, 1.0, 0.4476], ["Ga", 0.6667, 0.1667, 0.4476], ["Ga", 0.8333, 0.5, 0.4476], ["Ga", 0.0, 0.8333, 0.4476], ["Ga", 1.0, 0.3333, 0.4476], ["N", 0.0, 0.5, 0.4334], ["N", 0.1667, 0.8333, 0.4334], ["N", 0.0, 0.0, 0.4334], ["N", 0.1667, 0.3333, 0.4334], ["N", 0.3333, 0.6667, 0.4334], ["N", 0.3333, 0.1667, 0.4334], ["N", 0.5, 0.5, 0.4334], ["N", 0.6667, 0.8333, 0.4334], ["N", 0.5, 0.0, 0.4334], ["N", 0.6667, 0.3333, 0.4334], ["N", 0.8333, 0.6667, 0.4334], ["N", 0.8333, 0.1667, 0.4334], ["Ga", 0.0, 0.5, 0.3902], ["Ga", 0.1667, 0.8333, 0.3902], ["Ga", 0.0, 0.0, 0.3902], ["Ga", 0.1667, 0.3333, 0.3902], ["Ga", 0.3333, 0.6667, 0.3902], ["Ga", 0.3333, 0.1667, 0.3902], ["Ga", 0.5, 0.5, 0.3902], ["Ga", 0.6667, 0.8333, 0.3902], ["Ga", 0.5, 0.0, 0.3902], ["Ga", 0.6667, 0.3333, 0.3902], ["Ga", 0.8333, 0.6667, 0.3902], ["Ga", 0.8333, 0.1667, 0.3902], ["N", 0.1667, 0.6667, 0.3761], ["N", 0.3333, 1.0, 0.3761], ["N", 0.1667, 0.1667, 0.3761], ["N", 0.3333, 0.5, 0.3761], ["N", 0.5, 0.8333, 0.3761], ["N", 0.5, 0.3333, 0.3761], ["N", 0.6667, 0.6667, 0.3761], ["N", 0.8333, 1.0, 0.3761], ["N", 0.6667, 0.1667, 0.3761], ["N", 0.8333, 0.5, 0.3761], ["N", 0.0, 0.8333, 0.3761], ["N", 1.0, 0.3333, 0.3761], ["H", 0.3333, 1.0, 0.3535], ["H", 0.1667, 0.1667, 0.3535], ["H", 0.3333, 0.5, 0.3535], ["H", 0.5, 0.8333, 0.3535], ["H", 0.6667, 0.6667, 0.3535], ["H", 0.6667, 0.1667, 0.3535], ["H", 0.8333, 0.5, 0.3535], ["H", 0.0, 0.8333, 0.3535], ["H", 1.0, 0.3333, 0.3535], ["Ga", 0.0021, 0.5023, 0.0019], ["Ga", 0.1707, 0.8394, 0.9989], ["Ga", 0.0003, 0.0016, 0.9997], ["Ga", 0.1632, 0.336, 0.0005], ["Ga", 0.3346, 0.6699, 0.9983], ["Ga", 0.3359, 0.1676, 0.0005], ["Ga", 0.5006, 0.5019, 0.9998], ["Ga", 0.6671, 0.8389, 0.0019], ["Ga", 0.4977, 0.9995, 0.9973], ["Ga", 0.6676, 0.3345, 0.0007], ["Ga", 0.8354, 0.6691, 0.0014], ["Ga", 0.8328, 0.1701, 0.0007], ["N", 0.1692, 0.6709, 0.014], ["N", 0.3362, 0.0028, 0.0144], ["N", 0.1673, 0.1681, 0.0135], ["N", 0.3342, 0.5025, 0.0131], ["N", 0.4989, 0.8359, 0.0141], ["N", 0.5009, 0.336, 0.0143], ["N", 0.6672, 0.6704, 0.014], ["N", 0.8368, 0.0052, 0.0146], ["N", 0.6643, 0.1658, 0.0133], ["N", 0.8347, 0.5019, 0.0149], ["N", 0.0017, 0.8367, 0.0136], ["N", 0.9972, 0.334, 0.0155], ["Ga", 0.1678, 0.6679, 0.0569], ["Ga", 0.3342, 0.0001, 0.057], ["Ga", 0.1668, 0.1667, 0.0569], ["Ga", 0.3337, 0.5009, 0.0567], ["Ga", 0.499, 0.8339, 0.0569], ["Ga", 0.4999, 0.3336, 0.0573], ["Ga", 0.6664, 0.667, 0.0573], ["Ga", 0.8343, 0.0011, 0.0575], ["Ga", 0.6656, 0.1657, 0.0568], ["Ga", 0.8336, 0.5, 0.0577], ["Ga", 0.001, 0.8341, 0.057], ["Ga", 0.9995, 0.3332, 0.0579], ["N", 0.0, 0.5, 0.0715], ["N", 0.1667, 0.8333, 0.0715], ["N", 0.0, 0.0, 0.0715], ["N", 0.1667, 0.3333, 0.0715], ["N", 0.3333, 0.6667, 0.0715], ["N", 0.3333, 0.1667, 0.0715], ["N", 0.5, 0.5, 0.0715], ["N", 0.6667, 0.8333, 0.0715], ["N", 0.5, 0.0, 0.0715], ["N", 0.6667, 0.3333, 0.0715], ["N", 0.8333, 0.6667, 0.0715], ["N", 0.8333, 0.1667, 0.0715], ["Ga", 0.0, 0.5, 0.1147], ["Ga", 0.1667, 0.8333, 0.1147], ["Ga", 0.0, 0.0, 0.1147], ["Ga", 0.1667, 0.3333, 0.1147], ["Ga", 0.3333, 0.6667, 0.1147], ["Ga", 0.3333, 0.1667, 0.1147], ["Ga", 0.5, 0.5, 0.1147], ["Ga", 0.6667, 0.8333, 0.1147], ["Ga", 0.5, 0.0, 0.1147], ["Ga", 0.6667, 0.3333, 0.1147], ["Ga", 0.8333, 0.6667, 0.1147], ["Ga", 0.8333, 0.1667, 0.1147], ["N", 0.1667, 0.6667, 0.1288], ["N", 0.3333, 1.0, 0.1288], ["N", 0.1667, 0.1667, 0.1288], ["N", 0.3333, 0.5, 0.1288], ["N", 0.5, 0.8333, 0.1288], ["N", 0.5, 0.3333, 0.1288], ["N", 0.6667, 0.6667, 0.1288], ["N", 0.8333, 1.0, 0.1288], ["N", 0.6667, 0.1667, 0.1288], ["N", 0.8333, 0.5, 0.1288], ["N", 0.0, 0.8333, 0.1288], ["N", 1.0, 0.3333, 0.1288], ["Ga", 0.1667, 0.6667, 0.1721], ["Ga", 0.3333, 1.0, 0.1721], ["Ga", 0.1667, 0.1667, 0.1721], ["Ga", 0.3333, 0.5, 0.1721], ["Ga", 0.5, 0.8333, 0.1721], ["Ga", 0.5, 0.3333, 0.1721], ["Ga", 0.6667, 0.6667, 0.1721], ["Ga", 0.8333, 1.0, 0.1721], ["Ga", 0.6667, 0.1667, 0.1721], ["Ga", 0.8333, 0.5, 0.1721], ["Ga", 0.0, 0.8333, 0.1721], ["Ga", 1.0, 0.3333, 0.1721], ["N", 0.0, 0.5, 0.1862], ["N", 0.1667, 0.8333, 0.1862], ["N", 0.0, 0.0, 0.1862], ["N", 0.1667, 0.3333, 0.1862], ["N", 0.3333, 0.6667, 0.1862], ["N", 0.3333, 0.1667, 0.1862], ["N", 0.5, 0.5, 0.1862], ["N", 0.6667, 0.8333, 0.1862], ["N", 0.5, 0.0, 0.1862], ["N", 0.6667, 0.3333, 0.1862], ["N", 0.8333, 0.6667, 0.1862], ["N", 0.8333, 0.1667, 0.1862], ["Ga", 0.0, 0.5, 0.2294], ["Ga", 0.1667, 0.8333, 0.2294], ["Ga", 0.0, 0.0, 0.2294], ["Ga", 0.1667, 0.3333, 0.2294], ["Ga", 0.3333, 0.6667, 0.2294], ["Ga", 0.3333, 0.1667, 0.2294], ["Ga", 0.5, 0.5, 0.2294], ["Ga", 0.6667, 0.8333, 0.2294], ["Ga", 0.5, 0.0, 0.2294], ["Ga", 0.6667, 0.3333, 0.2294], ["Ga", 0.8333, 0.6667, 0.2294], ["Ga", 0.8333, 0.1667, 0.2294], ["N", 0.1667, 0.6667, 0.2436], ["N", 0.3333, 1.0, 0.2436], ["N", 0.1667, 0.1667, 0.2436], ["N", 0.3333, 0.5, 0.2436], ["N", 0.5, 0.8333, 0.2436], ["N", 0.5, 0.3333, 0.2436], ["N", 0.6667, 0.6667, 0.2436], ["N", 0.8333, 1.0, 0.2436], ["N", 0.6667, 0.1667, 0.2436], ["N", 0.8333, 0.5, 0.2436], ["N", 0.0, 0.8333, 0.2436], ["N", 1.0, 0.3333, 0.2436], ["H", 0.3333, 1.0, 0.2661], ["H", 0.1667, 0.1667, 0.2661], ["H", 0.3333, 0.5, 0.2661], ["H", 0.5, 0.8333, 0.2661], ["H", 0.6667, 0.6667, 0.2661], ["H", 0.6667, 0.1667, 0.2661], ["H", 0.8333, 0.5, 0.2661], ["H", 0.0, 0.8333, 0.2661], ["H", 1.0, 0.3333, 0.2661], ["Lu", 0.3988, 0.0797, 0.8158], ["O", 0.9993, 0.0312, 0.6597], ["O", 0.5803, 0.0518, 0.8134], ["O", 0.5168, 0.5222, 0.6622], ["O", 0.2115, 0.9221, 0.7923], ["Lu", 0.5388, 0.2979, 0.7389], ["Ta", 0.2371, 0.8005, 0.8652], ["O", 0.823, 0.6518, 0.9605], ["O", 0.8362, 0.1744, 0.9583], ["O", 0.0801, 0.7124, 0.8943], ["O", 0.3472, 0.8647, 0.9068], ["O", 0.0212, 0.4977, 0.9615], ["Ta", 0.3115, 0.5005, 0.8807], ["O", 0.3033, 0.8063, 0.7075], ["O", 0.3255, 0.7583, 0.7751], ["O", 0.0039, 0.6633, 0.7747], ["Ta", 0.0222, 0.3669, 0.8282], ["O", 0.4758, 0.1245, 0.707], ["O", 0.958, 0.9157, 0.7932], ["O", 0.3448, 0.1717, 0.7627], ["O", 0.6492, 0.8136, 0.6589], ["O", 0.478, 0.61, 0.7841], ["O", 0.1695, 0.8085, 0.6625], ["O", 0.3311, 0.159, 0.9597], ["O", 0.6425, 0.49, 0.7687], ["Lu", 0.4918, 0.8297, 0.6878], ["O", 0.0099, 0.5164, 0.6607], ["O", 0.8769, 0.4025, 0.9124], ["O", 0.6784, 0.8806, 0.962], ["O", 0.0832, 0.7111, 0.8383], ["O", 0.8391, 0.853, 0.7037], ["Lu", 0.896, 0.5492, 0.8759], ["Ta", 0.678, 0.5028, 0.9417], ["Ta", 0.6455, 0.1569, 0.6897], ["O", 0.1142, 0.9346, 0.7361], ["Lu", 0.1856, 0.197, 0.9342], ["O", 0.9189, 0.2751, 0.7653], ["Ta", 0.9905, 0.3527, 0.9322], ["O", 0.72, 0.9851, 0.7798], ["O", 0.9833, 0.004, 0.9575], ["Lu", 0.3489, 0.3841, 0.8101], ["O", 0.298, 0.1288, 0.6618], ["Lu", 0.2545, 0.9819, 0.6947], ["O", 0.8227, 0.3349, 0.8166], ["O", 0.5381, 0.6819, 0.7115], ["Lu", 0.1868, 0.1177, 0.8649], ["O", 0.1839, 0.85, 0.9589], ["O", 0.4952, 0.1757, 0.9093], ["Lu", 0.9226, 0.7362, 0.7414], ["Lu", 0.8233, 0.4914, 0.6843], ["Lu", 0.3386, 0.4607, 0.6913], ["O", 0.9709, 0.9835, 0.8548], ["Lu", 0.5067, 0.8191, 0.929], ["O", 0.6403, 0.2407, 0.7722], ["Ta", 0.7445, 0.1733, 0.7906], ["O", 0.7184, 0.5586, 0.9015], ["O", 0.0338, 0.1144, 0.7561], ["O", 0.7611, 0.5775, 0.8439], ["O", 0.2752, 0.6451, 0.8687], ["Lu", 0.6471, 0.6581, 0.8671], ["O", 0.4929, 0.3058, 0.8202], ["Ta", 0.8381, 0.0179, 0.9374], ["O", 0.4843, 0.9938, 0.9565], ["Ta", 0.8701, 0.9652, 0.8216], ["O", 0.9209, 0.1777, 0.7134], ["Ta", 0.1553, 0.6407, 0.6906], ["O", 0.2871, 0.9968, 0.8564], ["O", 0.7353, 0.3172, 0.7142], ["O", 0.4451, 0.4283, 0.7287], ["O", 0.1181, 0.5256, 0.8054], ["O", 0.8488, 0.1826, 0.6603], ["Ta", 0.5711, 0.598, 0.7511], ["O", 0.1589, 0.4725, 0.912], ["O", 0.9883, 0.428, 0.8614], ["O", 0.652, 0.0086, 0.7114], ["O", 0.0038, 0.6401, 0.7104], ["O", 0.4732, 0.629, 0.9016], ["O", 0.5256, 0.5044, 0.9586], ["O", 0.351, 0.8316, 0.8293], ["O", 0.1808, 0.3545, 0.8425], ["O", 0.4462, 0.5253, 0.8489], ["Ta", 0.1671, 0.7222, 0.7968], ["O", 0.3177, 0.6462, 0.6635], ["Lu", 0.1654, 0.6833, 0.9349], ["O", 0.2149, 0.3708, 0.7726], ["O", 0.9779, 0.1767, 0.9141], ["Ta", 0.6993, 0.6997, 0.6838], ["O", 0.1624, 0.3446, 0.657], ["O", 0.2128, 0.1483, 0.8133], ["O", 0.2706, 0.3125, 0.8935], ["O", 0.7218, 0.9137, 0.9066], ["O", 0.8103, 0.6545, 0.6579], ["Lu", 0.5088, 0.8234, 0.8023], ["Ta", 0.1584, 0.0488, 0.7732], ["O", 0.6781, 0.3058, 0.659], ["Ta", 0.3626, 0.0399, 0.9297], ["O", 0.5267, 0.0061, 0.6597], ["Lu", 0.7005, 0.436, 0.8089], ["O", 0.2028, 0.0401, 0.909], ["O", 0.6878, 0.8224, 0.8323], ["O", 0.3435, 0.6865, 0.9578], ["O", 0.1337, 0.3224, 0.961], ["O", 0.1624, 0.4936, 0.7144], ["O", 0.7431, 0.7667, 0.7553], ["Lu", 0.811, 0.9813, 0.7378], ["O", 0.9002, 0.1542, 0.8198], ["Ta", 0.0833, 0.3074, 0.7438], ["Ta", 0.0165, 0.1882, 0.6777], ["O", 0.7201, 0.5766, 0.7129], ["O", 0.6766, 0.353, 0.9602], ["O", 0.1699, 0.26, 0.7086]]}, "definitions": "The barrier for holes is the channel's valence edge less the insulator's, and that for electrons is the insulator's conduction edge less the channel's. By our own rule, the glass's valence edge passes over one filled level for every 20 anions, which in oxides usually puts it 0.2 to 0.7 eV under the highest, and with nitrogen can put it further. Its conduction edge passes over up to as many empty levels that are spread over fewer than ten atoms.", "run_times": ["r²SCAN and HSE06 on the channel's crystal (4 atoms): 11 s on 16 vCPUs (Intel Xeon).", "melt, quench and vibrations of the glass with PET-MAD, 6 runs (96 atoms): 1,146 to 2,656 s each on 4 vCPUs (AMD EPYC, Intel Xeon).", "r²SCAN relaxation of the glass in the DFT code, 6 runs (96 atoms): 163 to 670 s each on 16 vCPUs (AMD EPYC, Intel Xeon).", "levels of the glass in the DFT code, once with HSE06 and twice with dielectric-dependent PBE0, 6 runs (96 atoms): 315 to 1,113 s each on 16 vCPUs (AMD EPYC, Intel Xeon).", "melt and quench of the insulator on the channel with PET-MAD, 10 runs (279 atoms): 763 to 3,593 s each on 16 vCPUs (AMD EPYC, Intel Xeon).", "r²SCAN relaxation of the stack in the DFT code, 10 runs (369 atoms): 353 to 608 s each on 16 vCPUs (AMD EPYC, Intel Xeon)."]}